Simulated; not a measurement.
{"formula": "Hf2TeS6", "space_group": "C2/m", "property": "electric field gradients and quadrupole couplings", "method": {"name": "r²SCAN+rVV10", "program": "dft", "known_error": "In our tests on 74 crystals, 83 quadrupole couplings of various elements lay typically 10% from the measured ones, and within 25% four times in five, though small ones can be far off."}, "notes": ["The gradients are for atoms at rest. Vzz is the tensor's principal value of largest size. A coupling is the size of eQVzz/h, for the isotope's tabulated quadrupole moment Q (Stone, IAEA, INDC(NDS)-0833, 2021). A site's number counts its element's sites in the structure's order.", "Spin–orbit coupling is left out, which can move the gradients at and beside Hf and Te. In our tests it moved some heavy elements' by next to nothing, and Bi's in Bi₂Se₃ by over half.", "The remaining notes are on the crystal's structure and ground state.", "The gap in r²SCAN+rVV10 is typically 20 to 30% too narrow, by our tests."], "structure": {"cell": {"a": 16.123, "b": 3.676, "c": 7.354, "beta": 102.36}, "sites": [["Hf", "4i", 0.3307, 0, 0.6625], ["Te", "2a", 0, 0, 0], ["S", "4i", 0.1673, 0, 0.0951], ["S", "4i", 0.1698, 0, 0.5785], ["S", "4i", 0.4932, 0, 0.7389]], "relaxed_in": "r²SCAN+rVV10", "starting_structure": "a calculated one from the Alexandria database"}, "values": {"sites": {"Hf": {"Vzz_1e21_V_per_m2": -1.76, "asymmetry": 0.72, "isotope": "177Hf", "quadrupole_coupling_size_MHz": 143, "highest_NQR_line_MHz": 29.0}, "Te": {"Vzz_1e21_V_per_m2": 7.26, "asymmetry": 0.26}, "S1": {"Vzz_1e21_V_per_m2": 10.2, "asymmetry": 0.18, "Vzz_axis": "towards a neighbouring Te", "isotope": "33S", "quadrupole_coupling_size_MHz": 17.1, "highest_NQR_line_MHz": 8.61}, "S2": {"Vzz_1e21_V_per_m2": 0.52, "asymmetry": 0.29, "Vzz_axis": "along b", "isotope": "33S", "quadrupole_coupling_size_MHz": 0.873, "highest_NQR_line_MHz": 0.443}, "S3": {"Vzz_1e21_V_per_m2": -10.5, "asymmetry": 0.09, "Vzz_axis": "along a (towards a neighbouring Hf)", "isotope": "33S", "quadrupole_coupling_size_MHz": 17.7, "highest_NQR_line_MHz": 8.86}}}, "ground_state": {"method": "r²SCAN+rVV10", "program": "dft", "energy_above_hull_meV_per_atom": 71, "magnetic_order": "none"}, "notes_on_the_results": {"notes": ["By Löwdin's projections, S1's p orbital along the axis of Vzz holds 1.37 electrons, and the two across it 1.62 each on average; S2's p orbital along the axis of Vzz holds 1.54 electrons, and the two across it 1.55 each on average; S3's p orbital along the axis of Vzz holds 1.70 electrons, and the two across it 1.43 each on average. These counts move charge from anions to cations, so they compare only between sites with like neighbours, and to about 0.03 electron. In our tests such counts followed large changes of a gradient, but not always those of about 10%."]}, "run_times": {"this_property": ["r²SCAN+rVV10 single point with electric field gradients (9 atoms, 200 k-points): 19 s on 4 vCPUs (AMD EPYC).", "r²SCAN+rVV10 single point (9 atoms, 200 k-points): 25 s on 4 vCPUs (AMD EPYC).", "Together these used 2.9 vCPU-minutes."]}}